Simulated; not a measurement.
{"formula": "Zr6AuZn5", "space_group": "Immm", "property": "orbital make-up of the electronic states", "method": {"name": "r²SCAN, with Löwdin's projections of the states", "program": "our DFT code", "known_error": "In our tests on 61 crystals, our DFT code and VASP agreed within 0.05 eV on a centre and 1 point on a share nine times in ten, but another choice of orbitals often changes a share by 10 to 60% of itself, and typically moves a centre by 0.1 eV, or by 0.3 for an early metal's d and 0.7 for a metal's p."}, "notes": ["Our DFT code projects the states on free atoms' orbitals, made orthogonal by Löwdin's method, and our own script averages over energy, so counts and shares are approximate.", "A shell's centre is the mean energy of the middle 80% of its filled states, over all its element's atoms, and its marks are the means around their 10% and 90% points. Its count includes its share of the bonds, so a formally empty shell has one too.", "In our tests against measurement (in arXiv:1505.05245 and arXiv:2007.11150), r²SCAN put the d states of Zn and Cd 1.6 to 3.2 eV too high.", "Energies are from the Fermi level, and states are counted down to −12 eV, or −17 for Zr 4d and Zn 3d. A shell may have gaps between its marks, so its centre is a mean and needn't be a level. Weight in a distant band can pull a mark far out, and the centre too.", "Densities of states are of both spins, and are converged to about 5%, except beside narrow peaks and in dips. Those at the Fermi level are averaged over about 0.1 eV, so beside a steep edge they take in its tail.", "The rest of the states lies in shells that aren't named, such as most elements' outer s, or in no orbital, as between the atoms. Most metals' empty p shells aren't projected on, so their neighbours' counts and shares take in part of that weight.", "These states are calculated without spin–orbit coupling, which would split Au 5d."], "structure": {"cell": {"a": 4.747, "b": 6.642, "c": 14.226}, "sites": [["Zr", "4g", 0, 0.2559, 0], ["Zr", "8l", 0, 0.2473, 0.3314], ["Au", "2b", 0, 0.5, 0.5], ["Zn", "2c", 0.5, 0.5, 0], ["Zn", "4i", 0, 0, 0.1654], ["Zn", "4j", 0.5, 0, 0.3326]], "relaxed_in": "r²SCAN", "starting_structure": "a calculated one from the Alexandria database"}, "values": {"filled_shells": {"Zr 4d": {"electrons_per_atom": 3.4, "centre_eV": -1.74, "lower_mark_eV": -5.2, "upper_mark_eV": -0.3}, "Au 5d": {"electrons_per_atom": 9.5, "centre_eV": -5.17, "lower_mark_eV": -5.7, "upper_mark_eV": -3.8}, "Zn 3d": {"electrons_per_atom": 9.9, "centre_eV": -7.3, "lower_mark_eV": -7.4, "upper_mark_eV": -7.1}}, "states_at_the_fermi_level_per_eV_per_atom": 0.64, "mean_states_per_eV_per_atom_in_ranges_from_the_fermi_level": {"−1.5 to 0 eV": 0.79, "−0.3 to 0 eV": 0.9, "0 to 0.3 eV": 0.36, "0 to 1.5 eV": 0.7}, "shares_at_the_fermi_level_percent": {"Zr 4d": 78, "Au 5d": 6, "Zn 3d": 1, "the rest": 16}, "states_at_the_fermi_level_per_eV_per_atom_of_its_element": {"Zr 4d": 1.0, "Au 5d": 0.43, "Zn 3d": 0.009}}, "ground_state": {"method": "r²SCAN", "program": "our DFT code", "energy_above_hull_meV_per_atom": 40, "magnetic_order": "none"}, "notes_on_the_results": {"notes": ["Within 1.5 eV of the Fermi level the density of states, per eV and atom and averaged over about 0.1 eV, is highest (1.15) at −0.65 eV. It stays above half of that from −1.03 to +0.03 eV. Within 1.5 eV of the Fermi level it is lowest (0.29) at +0.20 eV."]}, "run_times": {"this_property": ["Our DFT code, r²SCAN single point with density of states (12 atoms, 8×8×8 k-mesh, 15×15×15 k-mesh for the density of states): 56 s on 16 vCPUs (AMD EPYC)."]}}